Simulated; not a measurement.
{"formula": "Ba4AgBi3O12", "space_group": "Im-3m", "property": "plasma frequency and Fermi velocity", "method": {"name": "r²SCAN", "program": "The DFT code and BoltzTraP2 26.3.1", "known_error": "In our tests on 28 metals, its plasma frequencies missed the measured ones by 13% in the median and were mostly too high, most of all in the magnets Fe and FeSn, at 1.7 and 2.6 times the measured."}, "notes": ["BoltzTraP2 interpolated the bands from 1140 irreducible k-points. The sums over the Fermi surface are at 300 K, without spin–orbit coupling. The plasma frequency is Drude's, unscreened. All electrons are taken to have one mean free path λ, which isn't calculated. Correlations that make electrons heavier are left out.", "The remaining notes are on the crystal's structure and ground state.", "r²SCAN puts Cu's and Ag's filled d levels too high, so such a compound's gap is typically 0.8 to 1.5 eV too narrow, and can close."], "caution": "Some of these results are doubtful; see the notes after them.", "values": {"plasma_frequency_eV": 1.11, "rms_fermi_velocity_1e5_m_per_s": 3.07, "resistivity_times_mean_free_path_1e-16_ohm_m2": 136}, "structure": {"cell": {"a": 8.587}, "sites": [["Ag", "2a", 0, 0, 0], ["Ba", "8c", 0.25, 0.25, 0.25], ["Bi", "6b", 0, 0.5, 0.5], ["O", "12d", 0.25, 0, 0.5], ["O", "12e", 0.2608, 0, 0]], "relaxed_in": "r²SCAN", "starting_structure": "a calculated one from the Alexandria database"}, "ground_state": {"method": "r²SCAN", "program": "dft", "energy_above_hull_meV_per_atom": 0, "magnetic_order": "none"}, "notes_on_the_results": {"notes": ["On their own k-mesh, these sums have 0.080 states per eV and atom at the Fermi level.", "In this method it has few carriers, whose number rests on a slight overlap of the bands, so these figures are only rough."]}, "run_times": {"this_property": ["r²SCAN single point with band energies, 12 runs (20 atoms, 6×6×6 k-mesh): from 9 s (bands at 20 k-points) to 55 s (bands at 570 k-points) on 16 vCPUs (AMD EPYC), summing to 5.2 min.", "BoltzTraP2, band interpolation and Boltzmann transport, 6 runs (20 atoms, 3 bands): from 2 s (20 irreducible k-points) to 18 s (1,140 irreducible k-points) on 4 vCPUs (Intel Xeon), summing to 35 s.", "Together these used 85 vCPU-minutes."]}}